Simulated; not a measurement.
{"formula": "RhPd6Pt", "space_group": "P4/mmm", "property": "magnetic moments under pressure", "method": {"name": "r²SCAN, from cells of slightly less and more volume with the shape and atoms relaxed, at 0 K", "program": "dft", "known_error": "In our tests of r²SCAN on three strongly magnetic metals, the net moment's fall with pressure was within 12% of the measured one in two of them, but three times too small in YFe₂, and in 29 crystals whose d ln m/d ln V was 1 or more, another meta-GGA found no magnetic order in half, and typically differed by a factor of two in the rest."}, "notes": ["The values leave out spin–orbit coupling.", "The remaining notes are on the crystal's structure and ground state.", "The magnetic orders were compared without spin–orbit coupling, which is strong on Rh, and can change which is lowest.", "r²SCAN can give a metal moments that are too large, or that the real one lacks, and can choose the wrong order."], "structure": {"cell": {"a": 3.899, "c": 7.835}, "sites": [["Rh", "1a", 0, 0, 0], ["Pd", "1c", 0.5, 0.5, 0], ["Pd", "1d", 0.5, 0.5, 0.5], ["Pd", "4i", 0, 0.5, 0.2464], ["Pt", "1b", 0, 0, 0.5]], "relaxed_in": "r²SCAN", "starting_structure": "a calculated one from the Alexandria database"}, "values": {"log_moment_slope_with_log_volume": 2.26, "hydrostatic_bulk_modulus_GPa": 196}, "ground_state": {"method": "r²SCAN", "program": "dft", "energy_above_hull_meV_per_atom": 38, "magnetic_order": "ferromagnetic"}, "notes_on_the_results": {"notes": ["With 2% less and more volume (steps of 0.02 in ln V), and the shape and atoms relaxed, in the same magnetic order, the pressure changes by +4.14 and −3.72 GPa, which is a bulk modulus of 196 GPa. Each 1% of volume changes a by 0.33% and c by 0.34%.", "The integral of the spin density's size, which is 0.54 μB per atom, changes by −4.84% when squeezed and by +4.18% when stretched, so d ln m/d ln V is 2.26. The net moment changes by −0.184 and +0.157 μB per formula unit."]}, "run_times": {"this_property": ["r²SCAN relaxation in a fixed cell, 5 runs (8 atoms, 810 k-points, spin-polarised): from 10 s (2 steps) to 23 s (1 step) on 16 vCPUs, summing to 78 s."]}}